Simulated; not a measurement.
{"formula": "Sr2InRuO6", "space_group": "Fm-3m", "property": "refractive index and optical absorption", "method": {"name": "r²SCAN by independent particles, moved to HSE06's gap, without excitons, local fields, phonons or spin–orbit coupling", "program": "dft", "known_error": "We have no test on magnets, and in our tests on 54 other crystals with direct gaps over 1.2 eV, it missed the refractive index measured below the gap by 3% on average."}, "notes": ["In a magnet one shift for all transitions is crude, and those within an ion's own shell, which colour many such crystals, are missing. Its magnetic order, with its orbitals, has less symmetry than the given structure, and so adds to any difference between polarisations. Domains, or warmth, would average that part out.", "Spin–orbit coupling, which is left out, may change the gap and this spectrum.", "The onsets share the error of HSE06's gap. In our one test on a magnet of a 4d or 5d metal HSE06's gap was about 2 eV wider than the measured one, and in 44 magnetic insulators of 3d metals it missed by 0.7 eV on average.", "The remaining notes are on the crystal's structure and ground state.", "r²SCAN can choose the wrong magnetic order, or give one to a crystal that really has none."], "caution": "Some of these results are doubtful; see the notes after them.", "values": {"refractive_index_at_long_wavelengths": 2.23, "electronic_permittivity": 4.96, "refractive_index_at_589_nm": 2.36, "abbe_number": null, "onset_of_direct_absorption_at_1_per_μm_eV": 3.04, "onset_above_band_gap_eV": 0.54, "onset_of_direct_absorption_at_10_per_μm_eV": 3.13, "direct_absorption_at_589_nm_per_μm": 0, "efficiency_of_an_ideal_solar_cell_0.5_μm_thick_by_direct_absorption_percent": 4.2}, "structure": {"cell": {"a": 8.074}, "sites": [["Sr", "8c", 0.25, 0.25, 0.25], ["In", "4a", 0, 0, 0], ["Ru", "4b", 0.5, 0.5, 0.5], ["O", "24e", 0.2604, 0, 0]], "relaxed_in": "r²SCAN", "starting_structure": "a calculated one from the Alexandria database"}, "ground_state": {"method": "r²SCAN", "program": "dft", "energy_above_hull_meV_per_atom": 34, "magnetic_order": "antiferromagnetic"}, "notes_on_the_results": {"notes": ["Every transition is moved up by 1.31 eV, which makes the least direct gap 2.78 eV, as in HSE06. The band gap in HSE06 is 2.49 eV, and without phonons nothing is absorbed between the two.", "The transition across r²SCAN's least direct gap is weak: its Kane energy 2|p|²/m is 0.02 eV, as a mean over polarisations. That is summed over the 2 transitions within about 0.03 eV of the lowest. The first transition at that point whose mean Kane energy is 1 eV or more lies 1.40 eV higher.", "The polarisations' onsets lie close together: their spread, from where one reaches 1 per μm to where all do, is 0.03 eV.", "Up to 10 eV, the mean ε₂, smoothed by 0.1 eV, has 5 peaks, of which the lowest in energy and the most prominent are 4.7 at 3.3 eV, 4.1 at 4.4 eV, 4.4 at 6.3 eV and 4.3 at 7.1 eV.", "The mean index rises by 0.1426 from 656 to 486 nm, for an Abbe number of 9.6, which doesn't count, since with phonons the crystal would absorb some of that light across its indirect gap.", "Sunlight (AM1.5G) offers 6.3 mA/cm² above the band gap of 2.49 eV, of which a film 500 nm thick on a mirror, with no reflection at its front, absorbs 2.1 by direct transitions. With only the radiative loss of a perfect absorber with that gap, a film's efficiency would be 4.2%.", "The order of its spins splits polarisations that the given structure makes alike, so the spread of the onsets is unsure, and the birefringence may owe something to that order.", "The remaining notes are on the crystal's structure and ground state.", "The crystal lies 34 meV per atom above another structure of this formula, one from our own calculations in space group P2_1/c.", "Without a U, the gap in r²SCAN of a compound with moments on an open d shell can be several times too narrow.", "The ground state leaves out spin–orbit coupling, which is strong on Ru, and can change or remove the moments, and with them the order and any gap."]}, "run_times": {"this_property": ["HSE06 single point with band energies (20 atoms, 32 k-points, bands at 2 k-points, spin-polarised): 35 s on 16 vCPUs (AMD EPYC).", "r²SCAN single point with independent-particle optics (20 atoms, 150 k-points, 75-point k-mesh for the optics, 173 bands, k·p interpolation between the k-points, spin-polarised): 39 s on 16 vCPUs (AMD EPYC).", "r²SCAN single point with independent-particle optics (20 atoms, 150 k-points, 1 k-point for the optics, 56 empty bands, spin-polarised): 31 s on 16 vCPUs (AMD EPYC).", "Together these used 28 vCPU-minutes."]}}